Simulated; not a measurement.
{"formula": "YIrGa6", "space_group": "P4/mmm", "property": "electric field gradients and quadrupole couplings", "method": {"name": "r²SCAN", "program": "dft", "known_error": "These runs use's own PAW data, which differ from the ground state's."}, "notes": ["The gradients are for atoms at rest. Vzz is the tensor's principal value of largest size. A coupling is the size of eQVzz/h, for the isotope's tabulated quadrupole moment Q (Stone, IAEA, INDC(NDS)-0833, 2021). A site's number counts its element's sites in the structure's order.", "Spin–orbit coupling is left out, which can move the gradients at and beside Ir. In our tests it moved some heavy elements' by next to nothing, and Bi's in Bi₂Se₃ by over half."], "caution": "Some of these results are doubtful; see the notes after them.", "values": {"sites": {"Y": {"Vzz_1e21_V_per_m2": 6.02, "asymmetry": 0.0}, "Ir": {"Vzz_1e21_V_per_m2": 5.38, "asymmetry": 0.0, "Vzz_axis": "along c", "isotope": "191Ir", "quadrupole_coupling_size_MHz": 106, "highest_NQR_line_MHz": 53.0}, "Ga1": {"Vzz_1e21_V_per_m2": -2.38, "asymmetry": 0.0, "isotope": "69Ga", "quadrupole_coupling_size_MHz": 9.84, "highest_NQR_line_MHz": 4.92}, "Ga2": {"Vzz_1e21_V_per_m2": 7.15, "asymmetry": 0.51, "isotope": "69Ga", "quadrupole_coupling_size_MHz": 29.6, "highest_NQR_line_MHz": 15.4}}}, "structure": {"cell": {"a": 4.186, "c": 8.303}, "sites": [["Y", "1a", 0, 0, 0], ["Ir", "1b", 0, 0, 0.5], ["Ga", "2h", 0.5, 0.5, 0.1437], ["Ga", "4i", 0, 0.5, 0.3292]], "relaxed_in": "r²SCAN", "starting_structure": "a calculated one from the Alexandria database"}, "ground_state": {"method": "r²SCAN", "program": "dft", "energy_above_hull_meV_per_atom": 60, "magnetic_order": "none"}, "notes_on_the_results": {"notes": ["At Ir, a coarser mesh of k-points changes the gradient by 6%.", "By Löwdin's projections in the DFT code, Ir's d orbitals hold 8.21 electrons, and dxy + dx²−y² − (dxz + dyz)/2 − dz² is +0.03, with z along the axis of Vzz. These counts move charge from anions to cations, so they compare only between sites with like neighbours, and to about 0.03 electron. A positive imbalance makes Vzz more positive, but uneven p orbitals, which aren't counted, often outweigh it.", "The gradient at Ir is less sure than the known error says.", "At Y, Ga1 and Ga2, a coarser mesh of k-points may change the gradient by up to a quarter, or by 0.04 × 10²¹ V/m² where it is small."]}, "run_times": {"this_property": ["r²SCAN single point with electric field gradients (8 atoms, 2,700 k-points): 64 s on 4 vCPUs (Intel Xeon).", "r²SCAN single point with electric field gradients on a coarser k-mesh as a check (8 atoms, 1,210 k-points): 43 s on 4 vCPUs (Intel Xeon).", "r²SCAN single point (8 atoms, 576 k-points): 18 s on 4 vCPUs (AMD EPYC).", "Together these used 8.3 vCPU-minutes."]}}